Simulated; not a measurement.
{"formula": "PuCl3", "space_group": "R-3", "property": "relaxed structure and formation energy", "method": {"name": "r²SCAN+rVV10", "program": "dft", "known_error": "On compounds of Pa to Cm in our tests, with or without rVV10, it missed over 50 measured formation enthalpies by 0.07 to 0.08 eV per atom and 147 volumes by 2.2% on average."}, "notes": ["A learned potential took the relaxation's first steps, and DFT finished it. No distortion of lower symmetry was looked for, except any that an order of spins or orbitals brings, so the crystal may be unstable against one.", "The values with spin–orbit coupling rest on a further run, with no atom moved and the spins started along c. All the others leave it out. With Pa to Cm we haven't tested the coupling's effect on the formation energy against measurement, and it can differ much between functionals and between programs.", "The hull is built from a list of measured and predicted phases of these elements, in the same method. Most of those were relaxed by a learned potential and then loosely by DFT, which in a few left the potential's cell as it was.", "In our tests the cohesive energies of Th to Cm missed by up to 1 eV per atom.", "The density takes Pu's mass number as 244.", "A partly filled 5f shell has several states in r²SCAN, and a calculation can end in one that is up to 0.1 eV per atom above the lowest, with another gap and another ranking of the magnetic orders.", "The moments on plutonium are the spins alone, without the orbital moment, which opposes the spin and is usually as large or larger. The real moments on plutonium, and their order, may be quite different, or they may vanish. With five 5f electrons plutonium's real moment is about 1 μB at most, and with six it is zero, so a larger spin here doesn't mean a larger real moment.", "Plutonium has no stable isotope, so this crystal is radioactive.", "Its gap is called direct or indirect in the zone of the magnetic cell, which is twice as large as the crystal's primitive cell and folds its bands. r²SCAN puts the filled 5f levels of plutonium too high and the empty ones too low, so the real gap may be much wider than r²SCAN's, as it was by 1.5 to 2 eV in our tests of three dioxides.", "With spin–orbit coupling a gap in r²SCAN+rVV10 is usually too narrow, so it needn't be nearer the real one than the gap without.", "r²SCAN+rVV10 can choose the wrong magnetic order, or give one to a crystal that really has none."], "structure": {"cell": {"a": 7.135, "c": 17.436}, "sites": [["Pu", "6c", 0, 0, 0.1674], ["Cl", "18f", 0.0009, 0.3553, 0.5833]], "relaxed_in": "r²SCAN+rVV10", "before_relaxation": {"source": "a calculated one from the Alexandria database", "space_group": "R-3", "cell": {"a": 7.159, "c": 19.571}, "sites": [["Pu", "6c", 0, 0, 0.1669], ["Cl", "18f", 0.0004, 0.3705, 0.5766]]}}, "values": {"formation_energy_eV_per_atom": -2.41, "energy_above_hull_meV_per_atom": 104, "cohesive_energy_eV_per_atom": 4.32, "band_gap_eV": 1.01, "gap_is_direct": true, "least_direct_gap_eV": 1.01, "density_g_per_cm3": 4.54, "volume_Å3_per_atom": 32.03, "magnetic_order": "antiferromagnetic", "kind_of_order_is_decided_in_this_method": true, "net_moment_μB_per_formula_unit": 0.0, "formation_energy_with_spin_orbit_eV_per_atom": -2.385, "band_gap_with_spin_orbit_eV": 0.89, "dimensions_of_bonding": 2, "is_polar": false, "nearest_neighbours_Å": {"Pu–Cl": 2.72}, "neighbours": {"Pu": "6 Cl (3 at 2.72 and 3 at 2.73 Å) [PuCl₆ octahedron, angles 82 to 95°]", "Cl": "2 Pu at 2.72 and 2.73 Å (98° apart)"}, "lowest_mixture_of_other_formulas": [{"formula": "Pu2Cl5", "space_group": "C2/c", "share_of_atoms": 0.583, "formation_energy_eV_per_atom": -2.505, "structure_is_from": "OQMD"}, {"formula": "PuCl4", "space_group": "C2/c", "share_of_atoms": 0.417, "formation_energy_eV_per_atom": -2.151, "structure_is_by_analogy": true}], "energy_above_that_mixture_meV_per_atom": -52}, "measured": ["Measured on PuCl3 (hexagonal, P63/m): density 5.7 g/cm³ (293 K).", "Measured on PuCl3 (P63/m): density 5.78 g/cm³.", "Measured on PuCl3 (hexagonal, P63/m): density 5.71 g/cm³ (298 K).", "Measured on PuCl3 (P63/m): formation enthalpy -959.8 kJ/mol (298 K).", "Measured on PuCl3 (P63/m): formation enthalpy -949.4 kJ/mol (298 K).", "Measured on PuCl3 (P63/m): formation enthalpy -229.8 kcal/mol (298 K).", "Measured on PuCl3 (P63/m): volume 24.99 Å³/atom (diffraction)."], "notes_on_the_results": {"notes": ["Through its 6 Cl, Pu shares edges with 3 Pu.", "The strongest bonds, judged by their lengths, form layers, and the shortest contact between those is Cl–Cl at 3.71 Å.", "The formation energy is relative to distorted δ-Pu (not its usual form, antiferromagnetic in r²SCAN+rVV10, unlike the real metal) and Cl₂ molecules.", "The crystal lies 104 meV per atom above another structure of this formula, a measured one (COD 1536863) in space group P6_3/m. That structure has a formation energy of −2.514 eV per atom and 24.8 Å³ per atom, and is listed with 8 atoms in its primitive cell. On its own mesh of k-points, that structure's gap is 0.7 eV in r²SCAN+rVV10 (a full calculation may find another magnetic order, and a gap that differs by about 1 eV).", "In its magnetic order, a distortion strains the crystal by up to 0.7% and shifts atoms by up to 0.08 Å, which is averaged out in the structure that is given. Before that averaging, Pu has 6 Cl at 2.71 to 2.74 Å."]}, "run_times": {"relaxation_and_ground_state": ["The learned potential PET-OMat, first guess at the structure, which DFT may not use (8 atoms): 9 s on 4 vCPUs (Intel Xeon).", "r²SCAN+rVV10 single point, 5 runs (8 atoms, spin-polarised): from 48 s to 4.0 min (both of those: 4×4×4 k-mesh, light settings) on 4 vCPUs (Intel Xeon), summing to 11 min.", "r²SCAN+rVV10 single point, 17 runs (spin-polarised): from 13 s (16 atoms, 32 k-points, light settings) to 1.9 min (8 atoms, 210 k-points) on 16 vCPUs, summing to 13 min.", "r²SCAN+rVV10 relaxation, 8 runs (spin-polarised): from 93 s (8 atoms, 162 k-points, 2 steps) to 17 min (16 atoms, 24 k-points, 17 steps) on 16 vCPUs, summing to 43 min.", "r²SCAN+rVV10 relaxation, 2 runs (16 atoms, spin-polarised): 15 min (36 k-points, 19 steps) and 27 min (108 k-points, 4 steps) on 32 vCPUs (Intel Xeon).", "r²SCAN+rVV10 relaxation, with its SCF unconverged, 2 runs (16 atoms, spin-polarised): 5.2 min (36 k-points, 2 steps) and 18 min (108 k-points) on 16 vCPUs (Intel Xeon).", "r²SCAN+rVV10 relaxation, unconverged (8 atoms, 4×4×4 k-mesh, spin-polarised, 30 steps): 19 min on 16 vCPUs (Intel Xeon).", "r²SCAN+rVV10 single point with band energies, 3 runs (16 atoms, spin-polarised): from 79 s (18 k-points, bands at 11 k-points) to 4.5 min (108 k-points, bands at 53 k-points) on 16 vCPUs, summing to 7.9 min.", "r²SCAN+rVV10+SOC single point with band energies, 2 runs (16 atoms, 18 k-points): 7.7 min (bands at 11 k-points) and 42 min (with a search for the band edges over many further k-points) on 16 vCPUs (Intel Xeon).", "Together these used 65 vCPU-hours."]}}